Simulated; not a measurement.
{"formula": "Y12Ni6Sn", "space_group": "Im-3", "property": "Mössbauer parameters", "of": {"nucleus": "119Sn"}, "method": {"name": "r²SCAN", "program": "dft", "known_error": "In our tests its isomer shifts missed 27 measured ones by 0.12 mm/s on average, and its splittings were typically a quarter off, and too large for tin(II)."}, "notes": ["The parameters are for atoms at rest. Velocities are for the γ ray of 23.87 keV.", "The hyperfine field rests on the calculated magnetic order, leaves out its orbital and dipolar parts, and isn't given as a value. At Sb in Pd₂MnSb it was 15% too large (Phys. Rev. C 13, OSTI 7362589).", "The isomer shift is against CaSnO₃ or SnO₂, from the density at the nucleus by a straight line that is fitted to the measured shifts of 27 sites. How well it ranks similar crystals hasn't been tested.", "The values leave out spin–orbit coupling."], "caution": "The crystal's structure or ground state is in some doubt; see the notes after the results.", "values": {"sites": {"Sn": {"isomer_shift_mm_per_s": 1.66, "quadrupole_splitting_mm_per_s": 0, "contact_hyperfine_field_T": null}}}, "structure": {"cell": {"a": 9.735}, "sites": [["Y", "24g", 0, 0.189, 0.3045], ["Ni", "12e", 0.1203, 0, 0.5], ["Sn", "2a", 0, 0, 0]], "relaxed_in": "r²SCAN", "starting_structure": "a calculated one from the Materials Cloud three-dimensional crystals database, as copied in the data set Massive Atomic Diversity"}, "ground_state": {"method": "r²SCAN", "program": "dft", "energy_above_hull_meV_per_atom": 0, "magnetic_order": "ferromagnetic"}, "notes_on_the_results": {"notes": ["At Sn the calculation gives a contact hyperfine field of +0.3 T, counted as positive along the crystal's net spin moment.", "By Löwdin's projections, Sn's valence shell holds 1.40 s and 3.44 p electrons. These counts move charge from anions to cations, so they compare only between sites with like neighbours, and to about 0.03 electron. In a few test crystals an s electron was worth about +3.6 mm/s of shift, and a p electron −0.4.", "The remaining notes are on the crystal's structure and ground state.", "DFT often gives a metal weak moments that the real one lacks, so this one's may not be real."]}, "run_times": {"this_property": ["r²SCAN single point with electric field gradients, 2 runs (19 atoms, spin-polarised): 37 s (6×6×6 k-mesh) and 61 s (8×8×8 k-mesh) on 16 vCPUs (AMD EPYC).", "r²SCAN single point (19 atoms, 6×6×6 k-mesh, spin-polarised): 37 s on 16 vCPUs (AMD EPYC).", "Together these used 36 vCPU-minutes."]}}